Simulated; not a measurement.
{"formula": "AgBiSnTe3", "space_group": "P2_1/m", "property": "phonon spectrum", "method": {"name": "harmonic phonons by finite displacements in r²SCAN+rVV10", "program": "Our DFT code for the forces and phonopy 4.13 for the interpolation, with our own scripts for the force constants and sums", "known_error": "In our tests of r²SCAN, 11 of 136 crystals with a measured structure had an imaginary mode, and in 7 crystals whose lowest mode was at 20i to 73i cm⁻¹, VASP's lay within 9 cm⁻¹ of it."}, "notes": ["The force constants are from frozen waves at 8 distinct wavevectors, on a superlattice that is at least 8 Å across.", "The LO–TO splitting is from Born charges and ε∞ found by perturbation theory in our DFT code with r²SCAN.", "The zone's boundary is listed only where a wave doubles the cell.", "The dispersion's lines are in the reciprocal axes of the conventional cell, and run from Γ up to the wave that doubles the primitive cell. A point with * is interpolated, which is least sure for the lowest branches, and can make a real mode imaginary. At ζ = 0 the longitudinal modes have their shift for that direction. On a superlattice under 10 Å across, a low mode with * can be off by half or more, as one was in our test of HfVGe.", "A negative frequency is an imaginary one.", "Wavevectors q are in the reciprocal axes of the conventional cell.", "The vibrations are calculated without spin–orbit coupling, which can shift them with such heavy atoms.", "The remaining notes are on the crystal's structure and ground state.", "The ground state's two gaps alone don't show whether spin–orbit coupling has inverted the bands.", "r²SCAN+rVV10 puts Cu's and Ag's filled d levels too high, so such a compound's gap is typically 0.6 to 1.1 eV too narrow, and can close.", "With spin–orbit coupling a gap in r²SCAN+rVV10 is usually too narrow, unless the bands are inverted, so it needn't be nearer the real one than the gap without."], "caution": "Some of these results are doubtful; see the notes after them.", "structure": {"cell": {"a": 8.696, "b": 4.34, "c": 9.998, "beta": 101.58}, "sites": [["Ag", "2e", 0.0698, 0.25, 0.0822], ["Bi", "2e", 0.6797, 0.25, 0.6425], ["Sn", "2e", 0.1999, 0.25, 0.7872], ["Te", "2e", 0.0738, 0.25, 0.3644], ["Te", "2e", 0.5838, 0.25, 0.3352], ["Te", "2e", 0.729, 0.25, 0.9814]], "relaxed_in": "r²SCAN+rVV10", "starting_structure": "a calculated one from the Alexandria database"}, "values": {"has_imaginary_modes": true, "most_imaginary_frequency_cm-1": -36, "most_imaginary_at": "q = (0, 0, 1/2)", "highest_frequency_cm-1": 142, "optical_frequencies_at_gamma_cm-1": [-36, -32, 26, 28, 38, 40, 46, 46, 52, 54, 61, 61, 63, 64, 67, 82, 82, 83, 90, 92, 97, 98, 99, 105, 108, 109, 114, 115, 120, 122, 123, 132, 137], "frequencies_at_zone_boundary_cm-1": {"q = (0, 0, 1/2)": [-36, -28, 17, 20, 24, 31, 36, 37, 40, 42, 44, 52, 56, 56, 60, 62, 65, 66, 82, 82, 87, 92, 97, 98, 102, 105, 105, 114, 114, 115, 116, 122, 125, 127, 134, 134], "q = (1/2, 0, 1/2)": [-8, 11, 20, 30, 32, 32, 42, 44, 46, 48, 49, 57, 58, 61, 66, 71, 74, 74, 77, 82, 83, 88, 97, 99, 100, 102, 103, 109, 109, 114, 119, 123, 126, 131, 137, 140], "q = (1/2, 0, 0)": [-2, 17, 22, 23, 28, 34, 36, 40, 42, 47, 47, 55, 59, 65, 66, 73, 75, 76, 77, 82, 87, 87, 91, 100, 100, 102, 104, 109, 113, 114, 116, 120, 123, 131, 132, 142], "q = (0, 1/2, 0)": [27, 27, 35, 35, 40, 40, 42, 42, 51, 51, 56, 56, 61, 61, 66, 66, 72, 72, 82, 82, 88, 88, 98, 98, 104, 104, 109, 109, 111, 111, 116, 116, 126, 126, 132, 132], "q = (1/2, 1/2, 0)": [27, 27, 39, 39, 40, 40, 48, 48, 53, 53, 57, 57, 59, 59, 67, 67, 77, 77, 84, 84, 89, 89, 97, 97, 104, 104, 107, 107, 112, 112, 114, 114, 124, 124, 132, 132], "q = (0, 1/2, 1/2)": [28, 28, 34, 34, 40, 40, 43, 43, 50, 50, 56, 56, 62, 62, 63, 63, 70, 70, 86, 86, 91, 91, 98, 98, 103, 103, 107, 107, 112, 112, 116, 116, 128, 128, 131, 131], "q = (1/2, 1/2, 1/2)": [28, 28, 31, 31, 39, 39, 49, 49, 53, 53, 55, 55, 61, 61, 67, 67, 73, 73, 88, 88, 89, 89, 96, 96, 102, 102, 107, 107, 112, 112, 115, 115, 124, 124, 132, 132]}, "dispersion_cm-1": {"(ζ, 0, 0)": {"ζ = 0": [-36, -32, 0, 0, 0, 27, 28, 38, 40, 46, 47, 54, 61, 61, 63, 64, 67, 74, 82, 83, 90, 92, 94, 97, 99, 105, 108, 109, 111, 114, 116, 120, 123, 126, 135, 137], "ζ = 1/4*": [-22, -17, 11, 19, 22, 25, 33, 39, 42, 45, 47, 55, 60, 63, 65, 67, 67, 77, 81, 83, 88, 91, 93, 96, 99, 104, 105, 111, 112, 114, 115, 120, 122, 129, 133, 140], "ζ = 1/2": [-2, 17, 22, 23, 28, 34, 36, 40, 42, 47, 47, 55, 59, 65, 66, 73, 75, 76, 77, 82, 87, 87, 91, 100, 100, 102, 104, 109, 113, 114, 116, 120, 123, 131, 132, 142]}, "(0, ζ, 0)": {"ζ = 0": [-32, 0, 0, 0, 26, 28, 35, 38, 46, 47, 52, 52, 54, 61, 61, 63, 67, 82, 82, 83, 90, 92, 97, 98, 99, 105, 108, 109, 114, 115, 120, 122, 122, 123, 132, 137], "ζ = 1/4*": [21, 26, 28, 39, 39, 44, 45, 49, 49, 53, 55, 57, 62, 63, 64, 68, 76, 81, 85, 86, 87, 89, 93, 95, 100, 102, 102, 105, 108, 110, 116, 119, 125, 126, 127, 134], "ζ = 1/2": [27, 27, 35, 35, 40, 40, 42, 42, 51, 51, 56, 56, 61, 61, 66, 66, 72, 72, 82, 82, 88, 88, 98, 98, 104, 104, 109, 109, 111, 111, 116, 116, 126, 126, 132, 132]}, "(0, 0, ζ)": {"ζ = 0": [-36, -32, 0, 0, 0, 26, 28, 38, 40, 47, 49, 54, 54, 61, 61, 63, 64, 67, 82, 83, 90, 92, 97, 97, 99, 105, 106, 109, 113, 114, 120, 121, 123, 128, 132, 137], "ζ = 1/4*": [-36, -29, 11, 14, 23, 23, 31, 39, 40, 44, 46, 53, 55, 60, 61, 61, 64, 66, 82, 83, 88, 92, 98, 98, 99, 105, 106, 110, 114, 114, 117, 122, 124, 128, 133, 136], "ζ = 1/2": [-36, -28, 17, 20, 24, 31, 36, 37, 40, 42, 44, 52, 56, 56, 60, 62, 65, 66, 82, 82, 87, 92, 97, 98, 102, 105, 105, 114, 114, 115, 116, 122, 125, 127, 134, 134]}}, "density_of_states": {"bin_width_cm-1": 10, "percent_of_modes": [0, 1, 5, 7, 11, 10, 9, 6, 9, 9, 11, 8, 8, 5, 0], "percent_imaginary": 0.7}, "mean_frequency_cm-1": null, "zero_point_energy_meV_per_atom": null, "vibrational_entropy_J_per_K_mol_atoms": null, "isochoric_heat_capacity_J_per_K_mol_atoms": null}, "ground_state": {"method": "r²SCAN+rVV10", "program": "our DFT code", "energy_above_hull_meV_per_atom": 58, "magnetic_order": "none"}, "notes_on_the_results": {"notes": ["There are imaginary modes at 4 of the 8 wavevectors that were calculated. The lowest calculated mode is 36i cm⁻¹ at q = (0, 0, 1/2). It has 79% of its kinetic energy on Sn and 14% on Te, and moves the atoms mostly along b. Sn moves furthest. So the crystal would distort at 0 K, unless zero-point motion prevents it. Heat can make such a structure stable, which harmonic phonons can't show.", "The optical frequencies at Γ are without the shift of the longitudinal modes, which takes none above the highest.", "The sums over the modes don't count as values, since they need every mode to be real. With every imaginary mode, which is 0.7% of all, taken as a real one of the same size, the sums over the zone give a mean frequency of 78 cm⁻¹, a zero-point energy of 14.5 meV per atom, and at 298 K an entropy of 52.3 and a heat capacity of 24.6 J/(K·mol of atoms)."]}, "run_times": {"this_property": ["Our DFT code, r²SCAN+rVV10 single point, 97 runs: from 8 s (12 atoms, 192 k-points) to 3.2 min (24 atoms, 96 k-points) on 16 vCPUs, summing to 2.5 h.", "Our DFT code, r²SCAN DFPT permittivity and Born charges with their ground state (12 atoms, 72 k-points, 288-point k-mesh for the density and further k-points of its own for the field's response): 2.3 min on 16 vCPUs (AMD EPYC).", "phonopy, phonon spectrum and thermal properties from given force constants (12 atoms): 6 s on 4 vCPUs (Intel Xeon).", "phonopy, phonon density of states from given force constants (12 atoms): 2 s on 4 vCPUs (Intel Xeon).", "phonopy, phonon dispersion from given force constants (12 atoms): 1 s on 4 vCPUs (Intel Xeon).", "Together these used 41 vCPU-hours."]}}